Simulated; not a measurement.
{"formula": "Cd2SnSiAs4", "space_group": "I-4", "property": "surface energy and band edges", "of": {"face": "(1 0 1)", "terminations": ["Cd, with As at 0.83 Å and Sn at 1.33 Å beneath it as cut", "As, with Cd at 0.52 Å beneath it as cut"]}, "method": {"name": "r²SCAN+rVV10 on a slab, with HSE06 for the band edges that are marked so", "program": "dft", "known_error": "In our tests on ten faces, ionisation energies were on average 0.4 eV off in HSE06 and 0.8 in r²SCAN, and up to 1.1 and 1.7 too low (MgO), and seven faces' affinities 0.3 and 0.4 eV off on average, and up to 0.9 and 1.2; the surface energy is untested."}, "notes": ["The band edges given are the crystal's own.", "The surface stress is rough: in our test on one face of a metal, it went from 0.8 to 1.9 N/m with the mesh and the thickness.", "The cut breaks 7.7 Cd–As (2.63 to 2.66 Å) and 2.6 Sn–As (2.61 Å) bonds per nm², for the two new faces together.", "The slab's two sides differ, so its energy and stress are their means, and any pair of numbers is in the order of the terminations.", "The slab is bare and stoichiometric. A learned potential (PET-OMat) chose its cut and starting positions, from which r²SCAN+rVV10 relaxed it, with its middle held. A reconstruction may have been missed.", "The values leave out spin–orbit coupling."], "caution": "Some of these results are doubtful; see the notes after them.", "structure": {"cell": {"a": 6, "c": 11.447}, "sites": [["Cd", "2a", 0, 0, 0], ["Cd", "2c", 0, 0.5, 0.25], ["Sn", "2b", 0, 0, 0.5], ["Si", "2d", 0, 0.5, 0.75], ["As", "8g", 0.2279, 0.2697, 0.6333]], "relaxed_in": "r²SCAN+rVV10", "starting_structure": "a calculated one, made by putting other elements into a structure from the Materials Project or the Crystallography Open Database and relaxing it with the learned potential PET-OMat", "slab": {"atoms": 64, "thickness_A": 21.3, "surface_cell": {"a": 7.12, "b": 11.08, "gamma": 79.2}}}, "values": {"mean_surface_energy_J_per_m2": 0.82, "ionisation_energy_eV": [4.95, 5.12], "electron_affinity_eV": [4.36, 4.54], "ionisation_energy_hse06_eV": [5.08, 5.17], "electron_affinity_hse06_eV": [4.16, 4.25], "work_function_eV": [4.84, 5.02], "mean_tensile_surface_stress_averaged_over_directions_N_per_m": 0.7, "outer_atoms_move_out_from_slab_middle_A": [{"Cd": -0.99}, {"As": {"least": -0.25, "greatest": 0.19}}]}, "ground_state": {"method": "r²SCAN+rVV10", "program": "dft", "energy_above_hull_meV_per_atom": 2, "magnetic_order": "none"}, "notes_on_the_results": {"notes": ["Relaxing forms new As–As bonds of 2.52 Å, and doubles the face's cell.", "It moves Cd atoms by up to 2.1 Å, so the values are of a face that has rearranged, and may no longer end as it was cut.", "The slab has no gap, because its faces have states of their own or charge passes between them. Moments or a larger reconstruction could open a gap and lower the energy.", "HSE06 was run on a mesh that is coarse for a slab with no gap, so its band edges are less sure.", "The remaining notes are on the crystal's structure and ground state.", "At its size, the gap in r²SCAN+rVV10 is typically 20 to 40% too narrow, by our tests, and can be under half the real one."]}, "run_times": {"this_property": ["The learned potential PET-OMat, first guess at the structure, which DFT may not use (8 atoms): 11 s on 4 vCPUs (AMD EPYC).", "The learned potential PET-OMat, screening and relaxations of candidate slabs, 3 runs (at most 128 atoms): from 61 s (1 face) to 7.2 min (14 faces) on 16 vCPUs, summing to 9.3 min.", "r²SCAN+rVV10 single point, 28 runs: from 16 s (24 atoms, 9 k-points, cell with vacuum) to 4.2 min (64 atoms, 40 k-points, cell with vacuum) on 16 vCPUs, summing to 41 min.", "r²SCAN+rVV10 single point, 2 runs (8 atoms): 18 s (128 k-points) and 20 s (140 k-points) on 4 vCPUs.", "r²SCAN+rVV10 single point (24 atoms, 16 k-points, cell with vacuum): 4 s on one H100 GPU.", "r²SCAN+rVV10 relaxation in a fixed cell, 9 runs (cell with vacuum): from 43 s (24 atoms, 16 k-points, 7 steps) to 4.0 min (64 atoms, 24 k-points, 6 steps) on 16 vCPUs, summing to 20 min.", "r²SCAN+rVV10 single point with band energies, 3 runs (cell with vacuum): from 88 s (40 atoms, 16 k-points, bands at 20 k-points) to 3.9 min (64 atoms, 15 k-points, bands at 17 k-points) on 16 vCPUs (AMD EPYC), summing to 9.2 min.", "r²SCAN+rVV10 single point with band energies, 2 runs (8 atoms, bands at 1 k-point): 10 s (75 k-points) and 12 s (5×5×5 k-mesh) on 4 vCPUs (AMD EPYC).", "HSE06 single point with band energies (8 atoms, 75 k-points, bands at 3 k-points): 30 s on 16 vCPUs (AMD EPYC).", "HSE06 single point (24 atoms, 9 k-points, cell with vacuum): 7.3 min on 16 vCPUs (AMD EPYC).", "HSE06 single point, 3 runs (48 atoms, 6 k-points, cell with vacuum): 28 to 38 min each on 32 vCPUs (AMD EPYC), summing to 1.7 h.", "Together these used 77 vCPU-hours and 4 s of an H100.", "These runs were for 6 cuts of its faces together."]}}